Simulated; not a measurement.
{"formula": "Pd2Au3Ga2", "space_group": "C2/m", "property": "Bader charges", "method": {"name": "r²SCAN, with Bader's analysis of the density", "program": "our DFT code", "known_error": "In our tests on over 100 crystals, our DFT code's and VASP's mean charges of an element differed by 0.01 e in the median, and by about 0.3 e at most, in perchlorates, where our DFT code's match a calculation with all the electrons."}, "notes": ["A Bader charge is not an oxidation state: in a salt it's usually smaller, and in an alloy it also counts how the atoms share the space.", "Our own script averages the atoms' charges, and gives any maximum of the density on a bond between two like atoms of a non-metal or metalloid to those atoms.", "Electrons between the atoms, as in an electride, count as an atom's unless the density has a maximum there.", "The values leave out spin–orbit coupling."], "values": {"mean_charges_e": {"Pd": -0.28, "Au": -0.26, "Ga": 0.66}, "mean_basin_volumes_Å3": {"Pd": 16.6, "Au": 18.4, "Ga": 12.1}}, "structure": {"cell": {"a": 9.387, "b": 3.842, "c": 6.242, "beta": 92.94}, "sites": [["Pd", "4i", 0.4026, 0, 0.3227], ["Au", "2a", 0, 0, 0], ["Au", "4i", 0.298, 0, 0.8489], ["Ga", "4i", 0.1272, 0, 0.4105]], "relaxed_in": "r²SCAN", "starting_structure": "a calculated one from the Alexandria database"}, "ground_state": {"method": "r²SCAN", "program": "our DFT code", "energy_above_hull_meV_per_atom": 90, "magnetic_order": "none"}, "run_times": {"this_property": ["Our DFT code, r²SCAN single point with Bader charges (7 atoms, 810 k-points): 10 s on 16 vCPUs (AMD EPYC)."]}}